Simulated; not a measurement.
{"formula": "Pt5InTe", "space_group": "P4/mmm", "property": "Bader charges", "method": {"name": "r²SCAN, with Bader's analysis of the density", "program": "our DFT code", "known_error": "In our tests on over 100 crystals, our DFT code's and VASP's mean charges of an element differed by 0.01 e in the median, and by about 0.3 e at most, in perchlorates, where our DFT code's match a calculation with all the electrons."}, "notes": ["Sites are numbered by element in the order of the structure's list, and are given only where an element's atoms differ by 0.05 e or more.", "A Bader charge is not an oxidation state: in a salt it's usually smaller, and in an alloy it also counts how the atoms share the space.", "Our own script averages the atoms' charges, and gives any maximum of the density on a bond between two like atoms of a non-metal or metalloid to those atoms.", "Electrons between the atoms, as in an electride, count as an atom's unless the density has a maximum there.", "The values leave out spin–orbit coupling."], "structure": {"cell": {"a": 3.998, "c": 7.766}, "sites": [["Pt", "1a", 0, 0, 0], ["Pt", "4i", 0, 0.5, 0.2619], ["In", "1c", 0.5, 0.5, 0], ["Te", "1b", 0, 0, 0.5]], "relaxed_in": "r²SCAN", "starting_structure": "a calculated one from the Alexandria database"}, "values": {"mean_charges_e": {"Pt": -0.36, "In": 1.18, "Te": 0.64}, "charges_of_unlike_sites_e": {"Pt1": -0.42, "Pt2": -0.35}, "mean_basin_volumes_Å3": {"Pt": 18.5, "In": 12.7, "Te": 18.9}}, "ground_state": {"method": "r²SCAN", "program": "our DFT code", "energy_above_hull_meV_per_atom": 73, "magnetic_order": "none"}, "run_times": {"this_property": ["Our DFT code, r²SCAN single point with Bader charges (7 atoms, 720 k-points): 22 s on 4 vCPUs (AMD EPYC)."]}}